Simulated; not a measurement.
{"formula": "C10H10N2S6", "space_group": "P-1", "property": "band gap", "method": {"name": "HSE06, without phonons or spin–orbit coupling, but for the values that name the coupling", "program": "dft", "known_error": ""}, "notes": ["HSE06's band edges were sought on its k-mesh, at points where the ground state's bands lie at or near their edges, and where its own levels pointed to a narrower gap. So a place that symmetry doesn't fix is usually taken from those bands, and is only rough.", "Coordinates of k are in the reciprocal axes of the conventional cell."], "values": {"band_gap_eV": 1.29, "gap_type": "indirect", "valence_top_at": "Γ", "conduction_bottom_at": "near k = (0.35, 0, 0.33)", "least_direct_gap_eV": 1.34, "least_direct_gap_at": "Γ", "band_gap_with_spin_orbit_eV": 1.29}, "structure": {"cell": {"a": 7.377, "b": 8.021, "c": 12.439, "alpha": 108.99, "beta": 102.48, "gamma": 90.94}, "sites": [["C", "2i", 0.0056, 0.0082, 0.0575], ["C", "2i", 0.0489, 0.095, 0.2746], ["C", "2i", 0.05, 0.1327, 0.904], ["C", "2i", 0.0589, 0.1972, 0.7217], ["C", "2i", 0.1065, 0.6972, 0.2969], ["C", "2i", 0.3332, 0.6, 0.6561], ["C", "2i", 0.4148, 0.791, 0.8655], ["C", "2i", 0.4398, 0.9206, 0.7265], ["C", "2i", 0.4835, 0.9708, 0.9399], ["C", "2i", 0.4977, 0.4905, 0.6425], ["H", "2i", 0.0819, 0.6155, 0.3485], ["H", "2i", 0.0849, 0.114, 0.6388], ["H", "2i", 0.1273, 0.6099, 0.2135], ["H", "2i", 0.1848, 0.2831, 0.7747], ["H", "2i", 0.2333, 0.7852, 0.3447], ["H", "2i", 0.2253, 0.5353, 0.6806], ["H", "2i", 0.2721, 0.6284, 0.5768], ["H", "2i", 0.3965, 0.4428, 0.3827], ["H", "2i", 0.4517, 0.3619, 0.5747], ["H", "2i", 0.4399, 0.5316, 0.276], ["N", "2i", 0.0234, 0.077, 0.7838], ["N", "2i", 0.3918, 0.772, 0.7493], ["S", "2i", 0.0881, 0.2003, 0.1767], ["S", "2i", 0.097, 0.1997, 0.4163], ["S", "2i", 0.1366, 0.3337, 0.9919], ["S", "2i", 0.3682, 0.629, 0.9131], ["S", "2i", 0.4274, 0.9406, 0.5984], ["S", "2i", 0.4815, 0.899, 0.1432]], "relaxed_in": "r²SCAN+rVV10", "starting_structure": "a measured one from the Crystallography Open Database"}, "ground_state": {"method": "r²SCAN+rVV10", "program": "dft", "energy_above_hull_meV_per_atom": 194, "band_gap_eV": 0.86, "magnetic_order": "none"}, "notes_on_the_results": {"notes": ["Spin–orbit coupling doesn't change the gap in r²SCAN on this structure, and so is taken not to change HSE06's."]}, "run_times": {"this_property": ["HSE06 single point with band energies (56 atoms, 18 k-points, bands at 7 k-points): 56 s on 32 vCPUs (AMD EPYC).", "r²SCAN single point, 2 runs (56 atoms): 13 s (18 k-points) and 28 s (72 k-points) on 16 vCPUs (Intel Xeon).", "r²SCAN single point with band energies, 3 runs (56 atoms, 48 k-points): from 27 s (bands at 51 k-points) to 76 s (bands at 101 k-points) on 16 vCPUs (Intel Xeon), summing to 2.2 min.", "r²SCAN+SOC single point with band energies (56 atoms, 24 k-points, with a search for the band edges over many further k-points): 42 s on 16 vCPUs (Intel Xeon).", "Together these used 88 vCPU-minutes.", "Of these, the runs added for a study of the band edges with spin–orbit coupling (methods run: r²SCAN, r²SCAN+SOC) used 58 vCPU-minutes.", "A calculation may also rest on runs that weren't added for it."]}}